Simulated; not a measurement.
{"formula": "Mg3Mn5O4(BO3)4", "space_group": "P1", "property": "magnetic ground state among collinear orders", "method": {"name": "r²SCAN+U (U = 1.7 eV on Mn)", "program": "dft", "known_error": "On oxides and halides with a U in our tests, it told rightly whether a magnet has a net moment or is an antiferromagnet in 158 of 184, missed measured ordered moments by 0.3 μB on average, and gave an order to 10 of 11 that really have none. Its competing phases and elements may have used one too. Put on one zero, their energies agreed within 0.13 meV per atom in nine of ten, but about one magnetic run in fifty ended in another state."}, "notes": ["The moments are spins alone, and a site's is that within a sphere whose radius is about 0.4 of its atom's shortest bond.", "A label such as Mn1 counts that element's sites, in the structure's order.", "In our tests on oxides, the gap in r²SCAN with a U missed measured ones by 0.5 eV on average, and was about as often too wide as too narrow."], "caution": "Some of these results are doubtful; see the notes after them.", "values": {"magnetic_order": "ferrimagnetic", "kind_of_order_is_decided_in_this_method": false, "net_moment_μB_per_formula_unit": 5.0, "magnetisation_T": 0.21, "site_moments_μB": {"Mn1": -3.3, "Mn2": 3.34, "Mn3": -3.33, "Mn4": 3.41, "Mn5": 4.08, "O3": 0.04, "O4": -0.05, "O5": -0.06, "O6": 0.05, "O12": 0.04, "O16": 0.04}, "list_of_orders": [{"order": "spins opposed in all of the Mn2–Mn3 pairs at 2.86 Å, none of the Mn2–Mn5 pairs at 3.20 Å, none of the Mn3–Mn5 pairs at 5.10 Å and all of the Mn1–Mn3 pairs at 5.41 Å", "energy_meV_per_magnetic_atom": -21}, {"order": "the ground state's order (spins opposed in all of the Mn2–Mn3 pairs at 2.86 Å, none of the Mn2–Mn5 pairs at 3.20 Å, all of the Mn3–Mn5 pairs at 5.10 Å and none of the Mn1–Mn3 pairs at 5.41 Å)", "energy_meV_per_magnetic_atom": -20}, {"order": "spins opposed in all of the Mn2–Mn3 pairs at 2.86 Å, none of the Mn2–Mn5 pairs at 3.20 Å, none of the Mn3–Mn5 pairs at 5.10 Å and none of the Mn1–Mn3 pairs at 5.41 Å", "energy_meV_per_magnetic_atom": -19.8}, {"order": "parallel spins", "energy_meV_per_magnetic_atom": 0}]}, "structure": {"cell": {"a": 3.191, "b": 9.284, "c": 9.379, "alpha": 90.12, "beta": 85.72, "gamma": 89.83}, "sites": [["Mg", "1a", 0, 0, 0], ["Mg", "1a", 0.003, 0.1344, 0.5006], ["Mg", "1a", 0.5131, 0.5002, 0.2928], ["Mn", "1a", 0.0148, 0.3774, 0.0182], ["Mn", "1a", 0.0182, 0.7555, 0.5119], ["Mn", "1a", 0.5027, 0.8811, 0.2784], ["Mn", "1a", 0.4998, 0.2534, 0.7788], ["Mn", "1a", 0.507, 0.6325, 0.793], ["B", "1a", 0.5308, 0.1844, 0.2352], ["B", "1a", 0.5324, 0.9506, 0.7329], ["B", "1a", 0.9848, 0.6856, 0.0639], ["B", "1a", 0.9871, 0.4473, 0.5554], ["O", "1a", 0.0171, 0.5563, 0.1376], ["O", "1a", 0.0217, 0.5776, 0.6289], ["O", "1a", 0.031, 0.2047, 0.9127], ["O", "1a", 0.0377, 0.9306, 0.4104], ["O", "1a", 0.4776, 0.4275, 0.8853], ["O", "1a", 0.4838, 0.7053, 0.3803], ["O", "1a", 0.4982, 0.0567, 0.1572], ["O", "1a", 0.4986, 0.0784, 0.6565], ["O", "1a", 0.5235, 0.9522, 0.8763], ["O", "1a", 0.5263, 0.1809, 0.378], ["O", "1a", 0.5624, 0.3149, 0.1614], ["O", "1a", 0.5699, 0.8218, 0.6563], ["O", "1a", 0.9577, 0.8165, 0.1366], ["O", "1a", 0.9561, 0.3194, 0.6327], ["O", "1a", 0.9903, 0.4484, 0.4124], ["O", "1a", 0.9847, 0.6861, 0.9209]], "relaxed_in": "r²SCAN+U (U = 1.7 eV on Mn)", "starting_structure": "a calculated one from the Materials Project"}, "ground_state": {"method": "r²SCAN+U", "program": "dft", "energy_above_hull_meV_per_atom": 0}, "notes_on_the_results": {"notes": ["By their coarse meshes of k-points, the list's energies can be several meV off.", "The magnetic order is undecided, since the lowest states are too close to rank with confidence. One of them has opposed spins and no net moment, and the values are for another. Spins are opposed in all of the Mn2–Mn3 pairs at 2.84 Å and in all of the Mn1–Mn4 pairs at 2.87 Å.", "No state is clearly lower than this one, of those found from 44 collinear starts. The list's distances and energies, per Mn, are from rougher runs with fewer k-points, on the structure relaxed from parallel spins. With the two compared states relaxed and with the full k-points, this state lies 23 meV per Mn below parallel spins. The list leaves out further states, from −19.5 up.", "The electrons with a U may settle in several states, and this is the lowest that a search found in this cell."]}}